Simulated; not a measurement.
{"formula": "NaClO3", "space_group": "P2_13", "property": "Pockels effect", "method": {"name": "r²SCAN perturbation theory for χ⁽²⁾, the Raman tensors, the Born charges and the vibrations at Γ, in a clamped cell at 0 K and at low optical frequency", "program": "The DFT code, with our own scripts for combining those by Veithen, Gonze and Ghosez's formula", "known_error": "In our tests on ten bulk crystals with gaps over 1.5 eV in r²SCAN, a main entry was typically 16% from the measured one and 0.6 to 1.3 times it, but three or four times off against films of AlN and GaN, and other entries were rougher."}, "notes": ["r is in Voigt's notation, with x, y and z along a, b and c. Symmetry gives the entries that aren't listed, and all change sign in the inverted crystal.", "Each largest value is over all polarisations of the light and directions of the field. The field's sense, which isn't given, is the one that makes r positive, and its parts' signs follow that.", "A field E changes the refractive index n by −n³rE/2.", "A direction in square brackets is a lattice vector's.", "The remaining notes are on the crystal's structure and ground state.", "The gap in r²SCAN is typically 20 to 30% too narrow, by our tests."], "structure": {"cell": {"a": 6.538}, "sites": [["Na", "4a", 0.0693, 0.0693, 0.0693], ["Cl", "4a", 0.4152, 0.4152, 0.4152], ["O", "12b", 0.0008, 0.1994, 0.4064]], "relaxed_in": "r²SCAN", "starting_structure": "a measured one from the Crystallography Open Database"}, "values": {"largest_r_pm_per_V": 0.24, "largest_n3r_pm_per_V": 0.86, "largest_n3r_over_the_permittivity_along_the_field_pm_per_V": 0.17, "of_the_largest_r": {"light_polarised": "along [111]", "field": "along [111]", "electrons_part_pm_per_V": -0.27, "ions_part_pm_per_V": 0.51, "clamped_permittivity_along_the_field": 5.09, "vibrations_that_give_most": [{"frequency_cm-1": 80, "part_pm_per_V": 0.63, "kinetic_energy": "52% on O, 28% on Na and 20% on Cl"}, {"frequency_cm-1": 137, "part_pm_per_V": -0.6, "kinetic_energy": "68% on O and 27% on Na"}, {"frequency_cm-1": 970, "part_pm_per_V": 0.27, "kinetic_energy": "61% on O and 39% on Cl"}]}, "r_pm_per_V": {"r41": -0.21}, "electrons_parts_pm_per_V": {"r41": 0.23}, "ions_parts_pm_per_V": {"r41": -0.44}, "refractive_index": 1.525}, "measured": ["The measured refractive index is 1.515, for white light, by immersion in oils, on a powder (Swanson et al., NBS Circular 539, 1954).", "An index that is measured with visible or near-infrared light lies above its long-wavelength limit, and the more so the nearer the light is to the gap.", "Measured: refractive index 1.513 (at 656.3 nm, 298 K).", "Measured: refractive index 1.515."], "ground_state": {"method": "r²SCAN", "program": "dft", "energy_above_hull_meV_per_atom": 121, "magnetic_order": "none"}, "notes_on_the_results": {"notes": ["The electrons' response keeps r²SCAN's own gap, which is about 6.2 eV on its k-mesh, though a mesh can miss the band edges. The cell is clamped, as above its acoustic resonances, so the part that a piezoelectric strain adds is left out.", "An assumed error of 0.06 eV/Å² in the force constants could change the largest r by about 0.12 pm/V.", "The product n³r is largest for about the same light and field as r.", "The ratio of n³r to the clamped permittivity along the field is largest for about the same light and field as r."]}, "run_times": {"this_property": ["r²SCAN DFPT Raman tensors and χ⁽²⁾ with their ground state (20 atoms, 3×3×3 k-mesh, further k-points of its own for the field's response): 19 s on 16 vCPUs (AMD EPYC).", "r²SCAN DFPT Γ-point phonons, permittivity and Born charges with their ground state (20 atoms, 32 k-points): 1.8 min on 16 vCPUs (AMD EPYC).", "Together these used 33 vCPU-minutes."]}}